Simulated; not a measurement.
{"formula": "CsLu7S11", "space_group": "Cmce", "property": "relaxed structure and ground state", "method": {"name": "revPBE", "program": "dft", "in_general": "The crystal is relaxed with density functional theory in a plane-wave PAW code, using revPBE, a GGA functional, with spin. DFT starts from a learned potential's guess (PET-MAD or PET-OMat) where that lies near the starting structure, and from the starting structure too where the guess goes far. A few collinear magnetic orders are tried wherever a moment survives, and the relaxation keeps the starting symmetry unless such an order lowers it. All this is at 0 K, for perfectly ordered crystals, without zero-point energy, spin–orbit coupling, a Hubbard U or long-range dispersion forces."}, "structure": {"cell": {"a": 15.567, "b": 13.54, "c": 19.064}, "sites": [["Cs", "8f", 0, 0.0894, 0.0958], ["Lu", "8c", 0.25, 0.25, 0], ["Lu", "8d", 0.3775, 0, 0], ["Lu", "8f", 0, 0.0956, 0.6757], ["Lu", "16g", 0.1276, 0.1748, 0.3264], ["Lu", "16g", 0.2455, 0.0797, 0.841], ["S", "8e", 0.25, 0.2634, 0.25], ["S", "8f", 0, 0.0726, 0.4088], ["S", "8f", 0, 0.2399, 0.2488], ["S", "16g", 0.1268, 0.1597, 0.5824], ["S", "16g", 0.1318, 0.1736, 0.9154], ["S", "16g", 0.1301, 0.0028, 0.7444], ["S", "16g", 0.2413, 0.0859, 0.4178]], "relaxed_in": "revPBE", "starting_structure": "a measured one from the Crystallography Open Database", "before_relaxation": {"space_group": "Cmce", "cell": {"a": 15.228, "b": 13.357, "c": 18.777}, "sites": [["Cs", "8f", 0, 0.0896, 0.0911], ["Lu", "8c", 0.25, 0.25, 0], ["Lu", "8d", 0.3768, 0, 0], ["Lu", "8f", 0, 0.0969, 0.6758], ["Lu", "16g", 0.1271, 0.1743, 0.3265], ["Lu", "16g", 0.2432, 0.0795, 0.8411], ["S", "8e", 0.25, 0.2638, 0.25], ["S", "8f", 0, 0.0742, 0.4089], ["S", "8f", 0, 0.2363, 0.246], ["S", "16g", 0.1264, 0.1603, 0.5821], ["S", "16g", 0.1277, 0.1727, 0.9165], ["S", "16g", 0.1295, 0.0023, 0.7449], ["S", "16g", 0.2438, 0.0862, 0.4177]]}}, "values": {"volume_Å3_per_atom": 26.43, "density_g_per_cm3": 5.65, "formation_energy_eV_per_atom": -1.95, "band_gap_eV": 2.09, "least_direct_gap_eV": 2.15, "magnetic_order": "none"}, "measured": ["Measured at an unlisted temperature: a = 15.228 Å, b = 13.357 Å and c = 18.777 Å (Lin et al., Inorganic Chemistry, 2012; COD 4328906). The relaxed volume is 5.2% larger. In the measured cell, the relaxed fractional coordinates put every atom within 0.09 Å of its measured place. One Cs atom's nearest Cs in the measured crystal lies at 4.18 Å, and in the relaxed one those two lie 4.38 Å apart. Either the calculation or the measurement may be at fault, since published coordinates are often much less sure than the cell."], "notes_on_the_results": {"notes": ["Relaxed CsLu₇S₁₁: space group Cmce, 76 atoms in the primitive cell, 26.43 Å³ per atom, 5.65 g/cm³", "Neighbours: Cs has 11 S at 3.56 to 4.16 Å. Lu1, Lu2, Lu4 and Lu5 have 6 S at 2.60 to 2.89 Å [LuS₆ octahedron, angles 82 to 99°]. Lu3 has 6 S at 2.63 to 2.80 Å [LuS₆ octahedron, angles 83 to 98°]. S1 has 4 Lu (2 at 2.68 and 2 at 2.74 Å). S2 has 5 Lu (2 at 2.76, 1 at 2.79 and 2 at 2.89 Å). S3 has 3 Lu at 2.63 Å and 1 Cs at 3.56 Å. S4 and S6 have 4 Lu at 2.67 to 2.80 Å and 1 Cs at 3.86 to 3.94 Å. S5 has 3 Lu (1 at 2.60 and 2 at 2.66 Å) and 2 Cs at 4.12 and 4.16 Å. S7 has 4 Lu (2 at 2.69, 1 at 2.72 and 1 at 2.76 Å) and 1 Cs at 4.04 Å. The shortest Lu–Lu distance is 3.47 Å.", "Formation energy: −1.950 eV per atom, from bcc Cs (space group Im-3m), hcp Lu (space group P6_3/mmc) and orthorhombic S₈ (space group Fddd).", "Magnetism: no moments survive from a start with parallel spins.", "Band gap (revPBE): 2.09 eV, indirect, from Γ to the zone-boundary point k = (1, 0, 0). The least direct gap is 2.15 eV, at the zone-boundary point k = (1, 0, 0). Here k is in the reciprocal axes of the conventional cell."]}, "run_times": {"this_calculation": ["The learned potential PET-MAD, first guess at the structure, which DFT may not use (76 atoms): 10 s on 4 vCPUs (Intel Xeon).", "revPBE single point, 2 runs (76 atoms): 40 s (8 k-points, spin-polarised) and 71 s (18 k-points) on 16 vCPUs.", "revPBE relaxation (76 atoms, 8 k-points, 5 steps): 51 s on 16 vCPUs (Intel Xeon).", "revPBE single point with band energies, 2 runs (76 atoms, 8 k-points): 43 s (bands at 8 k-points) and 49 s (bands at 13 k-points) on 16 vCPUs (Intel Xeon).", "Together these used 68 vCPU-minutes."]}}